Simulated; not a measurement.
{"formula": "CsRbSnF4", "space_group": "I4mm", "property": "spin–orbit splittings at the band edges", "method": {"name": "r²SCAN with spin–orbit coupling", "program": "dft", "known_error": "In our tests on 11 semiconductors with no atom heavier than tellurium, r²SCAN's split-off energies were typically 5% under the measured ones (in Carrier and Wei, arXiv:cond-mat/0403409), while its gaps are usually too narrow, and its spin splittings have had only one test against measurement (Sakano et al., arXiv:1205.3005)."}, "notes": ["The bands, and so the gap, were made self-consistent with spin–orbit coupling, with no atom moved.", "Coordinates of k are in the reciprocal axes of the conventional cell.", "The remaining notes are on the crystal's structure and ground state.", "The gap of a halide in r²SCAN+rVV10 is typically 25 to 35% too narrow, by our tests."], "values": {"r²SCAN_gap_without_the_coupling_eV": 3.91, "r²SCAN_gap_with_the_coupling_eV": 3.9, "valence_top_at": "near k = (0.51, 0.49, 0.04)", "conduction_bottom_at": "zone-boundary point k = (0, 0, 1)", "valence_spin_splitting_meV": 5, "valence_spin_splitting_coefficient_α_eV_Å": 0.12, "conduction_spin_splitting_meV": 0, "conduction_spin_splitting_coefficient_α_eV_Å": 0.07}, "structure": {"cell": {"a": 4.298, "c": 17.26}, "sites": [["Cs", "2a", 0, 0, 0], ["Rb", "2a", 0, 0, 0.3237], ["Sn", "2a", 0, 0, 0.6862], ["F", "2a", 0, 0, 0.4758], ["F", "2a", 0, 0, 0.8081], ["F", "4b", 0, 0.5, 0.2179]], "relaxed_in": "r²SCAN+rVV10", "starting_structure": "a calculated one from the Alexandria database"}, "ground_state": {"method": "r²SCAN+rVV10", "program": "dft", "energy_above_hull_meV_per_atom": 69, "magnetic_order": "none"}, "notes_on_the_results": {"notes": ["Without the coupling, neither edge is a threefold level that lies clear of the other bands, so no split-off energy is given.", "Spins at the valence edge: the band's two branches lie 4.9 meV apart. The edge lies 0.026 Å⁻¹ from the zone-boundary point k = (0.5, 0.5, 0), where time reversal makes them meet, and 1.1 meV higher than the band there. Near that point they part by 2αk, with a linear coefficient α of 0.12 eV Å across [0 0 1] and next to nothing along it. The spins circle round the point at right angles to k, in Rashba's pattern. Their component along any one axis makes up at most 51% of their squared length, with each direction of k weighted by its splitting squared. Rashba's pattern makes up 100% of the spins' squared length, with the same weights.", "Spins at the conduction edge: the band's two branches lie within 1 meV of each other. Near the zone-boundary point k = (0, 0, 1) they part by 2αk, with a linear coefficient α of 0.07 eV Å across [0 0 1] and next to nothing along it. The spins circle round the point at right angles to k, in Rashba's pattern. Their component along any one axis makes up at most 50% of their squared length, with each direction of k weighted by its splitting squared. Rashba's pattern makes up 100% of the spins' squared length, with the same weights."]}, "run_times": {"this_property": ["r²SCAN single point, 2 runs (7 atoms): 9 s (64 k-points) and 10 s (243 k-points) on 4 vCPUs (Intel Xeon).", "r²SCAN single point with band energies, 2 runs (7 atoms, 64 k-points): 7 s (bands at 8 k-points) and 13 s (bands at 56 k-points) on 4 vCPUs (Intel Xeon).", "r²SCAN+SOC single point with band energies (7 atoms, 64 k-points, with a search for the band edges over many further k-points): 13 s on 16 vCPUs (Intel Xeon).", "Together these used 6.1 vCPU-minutes."]}}